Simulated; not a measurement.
{"formula": "GaNb4S8", "space_group": "F-43m", "property": "magnetic order and moments", "units": {"net spin moment": "μB per formula unit", "spin moment of Nb": "μB"}, "notes": ["An atom's calculated moment is the spin within a sphere whose radius is about 0.4 of its shortest bond. That isn't what is measured: in an ionic crystal it leaves out part of the ion's spin, a tenth in one test. So no difference from a measured moment is worked out.", "The measured volume is a single paper's, mostly at room temperature, and other papers' can differ from it by 1 or 2%.", "A ground state's magnetic order is among collinear orders.", "A ground state's net spin moment is of the spins alone.", "A ground state's spin moment of Nb is of the spin within an atomic sphere.", "A hybrid's magnetic order is among a few collinear orders from r²SCAN's search.", "The starting structure is a measured one from the Crystallography Open Database, with 13 atoms in the primitive cell.", "Each ground state has the lowest of a few collinear magnetic orders, which needn't be the real crystal's.", "A method without structure_from relaxed the crystal itself. Its time sums all of its runs on this crystal, with any search of magnetic orders. A method with structure_from starts from that ground state, whose runs its time leaves out, and so does one with relaxed_again_from, which then relaxes the crystal by its own method. Runs on elements and free atoms, which many crystals share, are mostly left out too. Machines differ, so like runs' times can differ severalfold. K-points are counted before symmetry."], "calculated": {"the local density approximation": [{"method": "LDA", "program": "our DFT code", "values": {"magnetic order": "none", "net spin moment": 0.0, "spin moment of Nb": 0.0}, "volume_above_measured_percent": -4.3, "vCPU_hours": 0.12, "longest_run": "Our DFT code, LDA single point with band energies (13 atoms, 6×6×6 k-mesh, bands at 45 k-points): 41 s on 4 vCPUs (Intel Xeon)"}], "GGAs": [{"method": "AM05", "program": "VASP 6.6.1", "values": {"magnetic order": "none", "net spin moment": 0.0, "spin moment of Nb": 0.0}, "volume_above_measured_percent": -1.6}, {"method": "BLYP", "program": "our DFT code", "values": {"magnetic order": "none", "net spin moment": 0.0, "spin moment of Nb": 0.0}, "volume_above_measured_percent": 9.1, "vCPU_hours": 0.33, "longest_run": "Our DFT code, BLYP single point (13 atoms, 5×5×5 k-mesh, spin-polarised, light settings): 30 s on 4 vCPUs (Intel Xeon)"}, {"method": "PBE", "program": "VASP 6.6.1", "values": {"magnetic order": "none", "net spin moment": 0.0, "spin moment of Nb": 0.0}, "volume_above_measured_percent": 2.6}, {"method": "PBE", "program": "our DFT code", "values": {"magnetic order": "none", "net spin moment": 0.0, "spin moment of Nb": 0.0}, "volume_above_measured_percent": 2.5, "vCPU_hours": 0.33, "longest_run": "Our DFT code, PBE single point (26 atoms, 64 k-points, spin-polarised, light settings): 69 s on 4 vCPUs (Intel Xeon)"}, {"method": "PBEsol", "program": "our DFT code", "values": {"magnetic order": "none", "net spin moment": 0.0, "spin moment of Nb": 0.0}, "volume_above_measured_percent": -2.0, "vCPU_hours": 0.12, "longest_run": "Our DFT code, PBEsol single point (13 atoms, 7×7×7 k-mesh): 28 s on 4 vCPUs (Intel Xeon)"}, {"method": "PBEsol", "program": "VASP 6.6.1", "values": {"magnetic order": "none", "net spin moment": 0.0, "spin moment of Nb": 0.0}, "volume_above_measured_percent": -1.9}, {"method": "revPBE", "program": "our DFT code", "values": {"magnetic order": "none", "net spin moment": 0.0, "spin moment of Nb": 0.0}, "volume_above_measured_percent": 4.8, "vCPU_hours": 0.35, "longest_run": "Our DFT code, revPBE single point (26 atoms, 64 k-points, spin-polarised, light settings): 71 s on 4 vCPUs (Intel Xeon)"}, {"method": "RPBE", "program": "our DFT code", "values": {"magnetic order": "none", "net spin moment": 0.0, "spin moment of Nb": 0.0}, "volume_above_measured_percent": 5.7, "vCPU_hours": 0.33, "longest_run": "Our DFT code, RPBE single point (26 atoms, 64 k-points, spin-polarised, light settings): 67 s on 4 vCPUs (Intel Xeon)"}], "GGAs with dispersion forces": [{"method": "BEEF-vdW", "program": "VASP 6.6.1", "values": {"magnetic order": "none", "net spin moment": 0.0, "spin moment of Nb": 0.0}, "volume_above_measured_percent": 3.5}, {"method": "optB86b-vdW", "program": "VASP 6.6.1", "values": {"magnetic order": "none", "net spin moment": 0.0, "spin moment of Nb": 0.0}, "volume_above_measured_percent": 0.1}, {"method": "optB88-vdW", "program": "VASP 6.6.1", "values": {"magnetic order": "none", "net spin moment": 0.0, "spin moment of Nb": 0.0}, "volume_above_measured_percent": 2.0}, {"method": "PBE+D3", "program": "our DFT code", "values": {"magnetic order": "none", "net spin moment": 0.0, "spin moment of Nb": 0.0}, "volume_above_measured_percent": -1.9, "vCPU_hours": 0.33, "longest_run": "Our DFT code, PBE+D3 relaxation (13 atoms, 6×6×6 k-mesh, 7 steps): 40 s on 4 vCPUs (Intel Xeon)"}, {"method": "rev-vdW-DF2", "program": "VASP 6.6.1", "values": {"magnetic order": "none", "net spin moment": 0.0, "spin moment of Nb": 0.0}, "volume_above_measured_percent": 0.2}, {"method": "revPBE+D3", "program": "our DFT code", "values": {"magnetic order": "none", "net spin moment": 0.0, "spin moment of Nb": 0.0}, "volume_above_measured_percent": -4.0, "vCPU_hours": 0.27, "longest_run": "Our DFT code, revPBE+D3 single point (26 atoms, 64 k-points, spin-polarised, light settings): 32 s on 4 vCPUs (Intel Xeon)"}, {"method": "rVV10", "program": "VASP 6.6.1", "values": {"magnetic order": "none", "net spin moment": 0.0, "spin moment of Nb": 0.0}, "volume_above_measured_percent": 3.9}, {"method": "vdW-DF-cx", "program": "VASP 6.6.1", "values": {"magnetic order": "none", "net spin moment": 0.0, "spin moment of Nb": 0.0}, "volume_above_measured_percent": -1.2}, {"method": "vdW-DF2", "program": "VASP 6.6.1", "values": {"magnetic order": "none", "net spin moment": 0.0, "spin moment of Nb": 0.0}, "volume_above_measured_percent": 10.4}, {"method": "vdW-DF3-opt2", "program": "VASP 6.6.1", "values": {"magnetic order": "none", "net spin moment": 0.0, "spin moment of Nb": 0.0}, "volume_above_measured_percent": -0.1}], "meta-GGAs": [{"method": "LAK", "program": "VASP 6.6.1", "qualified_as": {"magnetic order": "its energy against the other sort of order wasn't established"}, "values": {"magnetic order": "ferromagnetic", "net spin moment": 1.0, "spin moment of Nb": 0.72}, "volume_above_measured_percent": 6.3, "notes_on_the_results": {"notes": ["Its relaxed structure has space group R3m."]}}, {"method": "MS2", "program": "VASP 6.6.1", "values": {"magnetic order": "none", "net spin moment": 0.0, "spin moment of Nb": 0.0}, "volume_above_measured_percent": 0.7}, {"method": "OFR2", "program": "VASP 6.6.1", "values": {"magnetic order": "none", "net spin moment": 0.0, "spin moment of Nb": 0.0}, "volume_above_measured_percent": -0.4}, {"method": "revTPSS", "program": "VASP 6.6.1", "values": {"magnetic order": "none", "net spin moment": 0.0, "spin moment of Nb": 0.0}, "volume_above_measured_percent": 0.4}, {"method": "r²SCAN", "program": "our DFT code", "values": {"magnetic order": "none", "net spin moment": 0.0, "spin moment of Nb": 0.0}, "volume_above_measured_percent": 1.5, "vCPU_hours": 0.38, "longest_run": "Our DFT code, r²SCAN single point (13 atoms, 4×4×4 k-mesh, spin-polarised): 30 s on 4 vCPUs (Intel Xeon)"}, {"method": "r²SCAN", "program": "VASP 6.6.1", "values": {"magnetic order": "none", "net spin moment": 0.0, "spin moment of Nb": 0.0}, "volume_above_measured_percent": 1.5}, {"method": "r²SCAN", "program": "ABINIT 10.8.3", "values": {"magnetic order": "none", "net spin moment": 0.0, "spin moment of Nb": 0.0}, "volume_above_measured_percent": 1.4}, {"method": "r²SCAN+D3", "program": "our DFT code", "values": {"magnetic order": "none", "net spin moment": 0.0, "spin moment of Nb": 0.0}, "volume_above_measured_percent": -0.5, "vCPU_hours": 0.41, "longest_run": "Our DFT code, r²SCAN+D3 single point with band energies (13 atoms, 6×6×6 k-mesh, bands at 45 k-points): 42 s on 4 vCPUs (Intel Xeon)"}, {"method": "r²SCAN+D4", "program": "our DFT code", "values": {"magnetic order": "none", "net spin moment": 0.0, "spin moment of Nb": 0.0}, "volume_above_measured_percent": 0.3, "vCPU_hours": 0.44, "longest_run": "Our DFT code, r²SCAN+D4 single point (13 atoms, 7×7×7 k-mesh): 32 s on 4 vCPUs (Intel Xeon)"}, {"method": "r²SCAN+rVV10", "program": "our DFT code", "values": {"magnetic order": "none", "net spin moment": 0.0, "spin moment of Nb": 0.0}, "volume_above_measured_percent": 0.1, "vCPU_hours": 0.56, "longest_run": "Our DFT code, r²SCAN+rVV10 single point (13 atoms, 4×4×4 k-mesh, spin-polarised): 62 s on 4 vCPUs (Intel Xeon)"}, {"method": "r²SCAN-L", "program": "VASP 6.6.1", "qualified_as": {"magnetic order": "undecided"}, "notes": ["The ground state's runs didn't search the filling of the open d or f shell, so a state of lower energy, perhaps with a gap, may have been missed."], "values": {"magnetic order": "ferromagnetic", "net spin moment": 0.5, "spin moment of Nb": 0.08}, "volume_above_measured_percent": 2.1}, {"method": "SCAN", "program": "VASP 6.6.1", "values": {"magnetic order": "none", "net spin moment": 0.0, "spin moment of Nb": 0.0}, "volume_above_measured_percent": 1.1}], "hybrid functionals": [{"method": "HSE06, among a few collinear orders from r²SCAN's search", "program": "VASP 6.6.1", "qualified_as": {"magnetic order": "with moments that are too faint to trust"}, "notes": ["The ground state's runs didn't search the filling of the open d or f shell, so a state of lower energy, perhaps with a gap, may have been missed."], "values": {"magnetic order": "ferromagnetic"}, "volume_above_measured_percent": 0.2}, {"method": "r²SCAN0", "program": "our DFT code", "qualified_as": {"magnetic order": "its energy against the other sort of order wasn't established"}, "values": {"magnetic order": "ferromagnetic", "net spin moment": 5.0, "spin moment of Nb": 0.78}, "volume_above_measured_percent": 1.5, "vCPU_hours": 4.6, "longest_run": "Our DFT code, r²SCAN0 relaxation (13 atoms, 4×4×4 k-mesh, spin-polarised, 5 steps): 3.8 min on 16 vCPUs (AMD EPYC)"}]}, "without_a_value": [{"methods": ["linear response for U and V", "linear response for U and V in r²SCAN"], "why": "It ran, and gave no value of this that we count."}]}